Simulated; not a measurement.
{"formula": "C6H16CdN2O11", "space_group": "C2/c", "property": "band gap", "method": {"name": "HSE06, without phonons or spin–orbit coupling, but for the values that name the coupling", "program": "dft", "known_error": "In our tests on crystals other than halides to which it gave 4 to 6 eV, HSE06 missed 14 measured band gaps by 0.4 eV on average, nearly always too narrow, and 28 edges of absorption by as much, either way."}, "notes": ["HSE06's band edges were sought on its k-mesh, at points where the ground state's bands lie at or near their edges, and where its own levels pointed to a narrower gap. So a place that symmetry doesn't fix is usually taken from those bands, and is only rough.", "Coordinates of k are in the reciprocal axes of the conventional cell."], "structure": {"cell": {"a": 6.875, "b": 7.855, "c": 22.905, "beta": 94.4}, "sites": [["N", "8f", 0.1652, 0.1065, 0.4438], ["H", "8f", 0.0207, 0.1157, 0.4501], ["H", "8f", 0.0803, 0.0487, 0.2268], ["H", "8f", 0.0988, 0.0729, 0.8795], ["H", "8f", 0.1415, 0.4262, 0.9327], ["H", "8f", 0.1522, 0.3026, 0.1875], ["H", "8f", 0.169, 0.403, 0.0829], ["H", "8f", 0.2287, 0.1418, 0.1516], ["H", "8f", 0.2329, 0.428, 0.3942], ["Cd", "4e", 0, 0.6966, 0.25], ["C", "8f", 0.183, 0.4076, 0.6505], ["C", "8f", 0.2045, 0.3072, 0.5221], ["C", "8f", 0.2258, -0.0032, 0.3986], ["O", "4e", 0, 0.9746, 0.25], ["O", "8f", 0.0256, 0.314, 0.5247], ["O", "8f", 0.0929, 0.5008, 0.6852], ["O", "8f", 0.1974, 0.2504, 0.656], ["O", "8f", 0.2109, 0.1862, 0.1914], ["O", "8f", 0.2446, 0.0399, 0.0878]], "relaxed_in": "r²SCAN+rVV10", "starting_structure": "a measured one from the Crystallography Open Database"}, "values": {"band_gap_eV": 5.3, "gap_type": "indirect, but nearly direct", "valence_top_at": "near k = (0, 0.4, 0)", "conduction_bottom_at": "zone-boundary point k = (0.5, 0.5, −0.5)", "least_direct_gap_eV": 5.33, "least_direct_gap_at": "zone-boundary point k = (0.5, 0.5, −0.5)", "band_gap_with_spin_orbit_eV": 5.3}, "ground_state": {"method": "r²SCAN+rVV10", "program": "dft", "energy_above_hull_meV_per_atom": 83, "band_gap_eV": 4.07, "magnetic_order": "none"}, "notes_on_the_results": {"notes": ["Spin–orbit coupling doesn't change the gap in r²SCAN on this structure, and so is taken not to change HSE06's.", "The remaining notes are on the crystal's structure and ground state.", "Its volume ends 7% smaller than in the measured structure from which it began. The calculation leaves out thermal and zero-point expansion."]}, "run_times": {"this_property": ["HSE06 single point with band energies (72 atoms, 15 k-points, bands at 6 k-points): 62 s on 16 vCPUs (AMD EPYC).", "r²SCAN single point, 2 runs (72 atoms): 11 s (21 k-points) and 20 s (72 k-points) on 16 vCPUs (AMD EPYC).", "r²SCAN single point with band energies, 3 runs (72 atoms, 21 k-points): from 12 s (bands at 15 k-points) to 28 s (bands at 55 k-points) on 16 vCPUs (AMD EPYC), summing to 62 s.", "r²SCAN+SOC single point with band energies (72 atoms, 21 k-points, with a search for the band edges over many further k-points): 39 s on 16 vCPUs (AMD EPYC).", "Together these used 52 vCPU-minutes.", "Of these, the runs added for a study of the band edges with spin–orbit coupling (methods run: r²SCAN, r²SCAN+SOC) used 35 vCPU-minutes.", "A calculation may also rest on runs that weren't added for it."]}}